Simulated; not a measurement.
{"formula": "EuAuSn", "space_group": "Imm2", "property": "magnetic ground state among collinear orders", "method": {"name": "r²SCAN", "program": "dft", "known_error": "On compounds whose moments are Eu's in our tests, it told rightly whether a magnet has a net moment or is an antiferromagnet in 40 of 65, gave a net moment to 25 of the 51 antiferromagnets, and gave moments to all 6 that have no magnetic order. Its competing phases and elements may have used any of our builds. Put on one zero, their energies agreed within 0.13 meV per atom in nine of ten, but about one magnetic run in fifty ended in another state."}, "notes": ["The moments are spins alone, and a site's is that within a sphere whose radius is about 0.4 of its atom's shortest bond.", "A label such as Eu1 counts that element's sites, in the structure's order.", "The values with spin–orbit coupling rest on a further run, with no atom moved and the spins started along c. All the others leave it out.", "r²SCAN puts Eu's filled 4f levels too high, which narrows the gap of a compound of divalent Eu or closes it, and its volume can be 5% too small.", "r²SCAN can choose the wrong magnetic order in a metal."], "caution": "Some of these results are doubtful; see the notes after them.", "structure": {"cell": {"a": 4.807, "b": 38.324, "c": 8.234}, "sites": [["Eu", "2a", 0, 0, 0], ["Eu", "2b", 0, 0.5, 0.0838], ["Eu", "4d", 0, 0.0986, 0.0744], ["Eu", "4d", 0, 0.1999, 0.0038], ["Eu", "4d", 0, 0.3004, 0.0806], ["Eu", "4d", 0, 0.3989, 0.0092], ["Au", "4d", 0, 0.0448, 0.375], ["Au", "4d", 0, 0.1406, 0.7083], ["Au", "4d", 0, 0.2559, 0.7079], ["Au", "4d", 0, 0.3448, 0.7089], ["Au", "4d", 0, 0.4402, 0.3767], ["Sn", "4d", 0, 0.0593, 0.7043], ["Sn", "4d", 0, 0.1601, 0.3777], ["Sn", "4d", 0, 0.2397, 0.3767], ["Sn", "4d", 0, 0.3591, 0.3799], ["Sn", "4d", 0, 0.4605, 0.7066]], "relaxed_in": "r²SCAN", "starting_structure": "a measured one from the Crystallography Open Database"}, "values": {"magnetic_order": "antiferromagnetic", "kind_of_order_is_decided_in_this_method": false, "net_moment_μB_per_formula_unit": 0.0, "site_moments_μB": {"Eu1": [6.84, -6.84], "Eu2": [6.85, -6.85], "Eu3": [6.82, -6.82], "Eu4": [6.85, -6.85], "Eu5": [6.84, -6.84], "Eu6": [6.82, -6.82]}, "with_spin_orbit": {"sizes_of_spin_moments_μB": {"Eu": 6.79}}, "without_it_on_the_same_k_points": {"sizes_of_spin_moments_μB": {"Eu": 6.84}}, "list_of_orders": [{"order": "the ground state's order (spins opposed in none of the Eu5–Eu6 pairs at 3.82 Å, none of the Eu1–Eu3 pairs at 3.83 Å, none of the Eu4–Eu5 pairs at 3.90 Å and half of the Eu1–Eu2 pairs at 4.19 Å)", "energy_meV_per_magnetic_atom": -3.6}, {"order": "spins opposed in none of the Eu5–Eu6 pairs at 3.82 Å, none of the Eu1–Eu3 pairs at 3.83 Å, all of the Eu4–Eu5 pairs at 3.90 Å and half of the Eu1–Eu2 pairs at 4.19 Å", "energy_meV_per_magnetic_atom": -2.9}, {"order": "spins opposed in none of the Eu5–Eu6 pairs at 3.82 Å, none of the Eu1–Eu3 pairs at 3.83 Å, all of the Eu4–Eu5 pairs at 3.90 Å and all of the Eu1–Eu2 pairs at 4.19 Å", "energy_meV_per_magnetic_atom": -2.2}, {"order": "spins opposed in all of the Eu5–Eu6 pairs at 3.82 Å, all of the Eu1–Eu3 pairs at 3.83 Å, all of the Eu4–Eu5 pairs at 3.90 Å and all of the Eu1–Eu2 pairs at 4.19 Å", "energy_meV_per_magnetic_atom": -1.6}, {"order": "parallel spins", "energy_meV_per_magnetic_atom": 0}]}, "ground_state": {"method": "r²SCAN", "program": "dft", "energy_above_hull_meV_per_atom": 0}, "notes_on_the_results": {"notes": ["By their coarse meshes of k-points, the list's energies can be several meV off.", "The magnetic order is undecided, since the lowest states are too close to rank with confidence. One of them has a net moment of 1.4 μB per formula unit, and the values are for another. Spins are parallel out to 3.93 Å, and opposed in half of the Eu1–Eu2 pairs at 4.19 Å and in half of the Eu4–Eu5 pairs at 4.23 Å. The spins form alternating (101) layers, 4.2 Å apart.", "This is the lowest state found from 72 collinear starts. The list's distances and energies, per Eu, are from rougher runs with fewer k-points, on the structure relaxed from parallel spins. With the full k-points, and relaxed only where that promised a gain, this state lies 4.5 meV per Eu below parallel spins. Relaxing this order promised next to no gain, so its structure is the one to which the parallel start relaxed. The list leaves out further states, from −2.2 up.", "Spin–orbit coupling takes the ground state's density of states at the Fermi level from 0.50 to 0.91 per eV per atom. So large a change may come from a sharp peak, and is then unreliable."]}}